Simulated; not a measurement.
{"fragment": "Al(acac)(CH3)", "formula": "AlC6H10O2", "abbreviations": {"acac": "acetylacetonate, C5H7O2"}, "face": "NiAl(110)", "about": "Part of a network of reactions for the thermal atomic layer deposition of NiAl on itself. The slab was cut from the crystal at rev-vdW-DF2's lattice (a = 2.881 Å), and is 6.2 Å thick, with its lowest 50% of atoms held and Al and Ni outermost. In rev-vdW-DF2 it had the lowest surface energy of 8 endings of 5 low-index faces that aren't polar, each in its smallest cell, at chemical potentials midway between those of the film's equilibria with its two neighbouring solids. In rev-vdW-DF2's tests of this slab with Cl, CO and an adatom, a finer k-mesh than the energies' moved an energy of adsorption by up to 0.02 eV (1.2%), a wider cell (where the site was the same) by 0.01 eV (1.1%), and more held layers by 0.04 eV (2.9%), where the percentages are of those energies' mean size.", "method": "Plane-wave PAW DFT. rev-vdW-DF2 made the structures and vibrations, from starts that learned potentials proposed, and r²SCAN+rVV10, optB88-vdW and RPBE are single points on those structures. optB88-vdW is close kin to rev-vdW-DF2, so their agreement shows little, and RPBE has no dispersion, so it binds large fragments too weakly. A star marks what is adsorbed. Each fragment is alone in its cell on a clean face, where a film that grows is crowded and rough. Energies are electronic, with no zero-point energy unless they say so. The slab is Al32Ni32, with its lowest 32 atoms held, in a cell of 0.94 nm² by 25 Å, with a dipole correction. Its k-mesh is 2×2 shifted for structures and 3×3 for energies, which are extrapolated from a Gaussian smearing of 0.2 eV. Each energy had a search for lower electronic states. rev-vdW-DF2's also tested for a magnet, and the other methods have spin only where it found one. Free molecules and solids were relaxed in rev-vdW-DF2 too, in cells and meshes of their own, and each method has one cutoff for them and the slab. Atoms count as bonded within 1.22 times the sum of their covalent radii plus 0.1 Å, and hollows of different stacking aren't told apart. Wavenumbers are with the slab held still, so by the reduced mass the stretch of a bond to one of its atoms is too low, by up to about half where that atom is much the lighter.", "search": "The learned potential PET-MAD relaxed 64 starts, which were made by docking it at random sites. It then tried 32 changes to the lowest. Another learned potential relaxed 96 more starts. DFT relaxed 5 of the proposed structures.", "known_errors": ["Against 9 binding energies of H, O and small molecules on Ru, Rh and Ir, derived from measurements, the mean absolute error was 0.33 eV (29% of the mean size) in rev-vdW-DF2, 0.49 (43%) in r²SCAN+rVV10, 0.33 (29%) in optB88-vdW and 0.29 (25%) in RPBE. In rev-vdW-DF2, all of them were too strong. RPBE's error is mostly that of NH₃ and two alkanes, which it binds too weakly or not at all. In rev-vdW-DF2, 7 differences between them of over 0.2 eV (0.61 on average) were 25% off, and 100% had the right sign. So rev-vdW-DF2 missed our pass mark (0.2 eV and 25%, with differences under 50% off and 85% right in sign). Trends between faces are barely tested. No measured case had a halogen, a precursor or a large ligand, or was on Mo or a compound.", "In all 26 whole reactions that were checked against tabulated enthalpies (of metal halides, carbonyls and RuO₄), all four methods put the way from the gaseous precursor to the film too far uphill, by a mean 1.6 to 1.9 eV a molecule (47% to 57% of the mean size). Their spread doesn't show this error, and how it's shared among the steps is unknown.", "A random 75 early fragments were searched again, about three times as hard and from another seed. In rev-vdW-DF2 that found a state over 0.1 eV lower (3% of a mean formation energy) in 6 of them, by at most 0.8 eV. The larger ones among them had had about 50 to 65 starts on PET-MAD, where later ones have 112."], "first_starts_that_became_something_else_on_PET-MAD": {"Al(CH3C(CH)(O)C(CH3)O)(CH3)*": 1, "Al(cyclo[C(CH3)(O)C(CH3)(O)CH])(CH3)*": 1}, "formation_energy_eV": {"reaction": "Al(solid) + 6 CH4(g) + 2 H2O(g) → Al(acac)(CH3)* + 9 H2(g)", "rev-vdW-DF2": 2.85, "r²SCAN+rVV10": 3.36, "optB88-vdW": 2.43, "RPBE": 5.03, "range": "2.60 eV, 76% of their mean size (0.93 eV without RPBE)", "signs": "agree"}, "in_rev-vdW-DF2": {"bonded": "Al to 1 Al and 1 Ni", "bonds_to_the_slab_Å": {"Al1–Ni(s)": [2.43], "Al1–Al(s)": [3.13]}, "own_bonds_Å": {"Al1–C2": 1.97, "C6–C10": 1.49, "Al1–O11": 1.85, "C10–O11": 1.29, "C10–C12": 1.41, "C12–C14": 1.4, "C14–C15": 1.49, "Al1–O19": 1.86, "C14–O19": 1.3}, "bader_charge_e": 0.5, "bader_charges_e": {"Al1": 2.23, "C2": -0.71, "C6": 0.0, "C10": 0.74, "O11": -1.3, "C12": -0.07, "C14": 0.72, "C15": -0.0, "O19": -1.31}, "work_function_eV": {"clean": 4.89, "with_it": 4.05}, "d_band_centre_of_the_bonded_atoms_when_clean_eV": -1.53, "largest_move_of_a_slab_atom_Å": 0.08, "wavenumbers_cm-1": "31 32 46 65 85 110 118 123 132 138 144 161 175 243 263 337 348 406 478 520 588 606 624 644 646 683 793 932 934 995 1004 1007 1017 1163 1177 1277 1332 1339 1361 1389 1395 1399 1410 1424 1425 1510 1520 2847 2889 2908 2980 2987 2990 2992 3051 3052 3114", "poses_and_their_eV_above_it_on_the_structures_mesh": [["Al to 2 Al and 1 Ni; C to 1 Ni; O to 1 Al (×2)", 0.0], ["Al to 1 Al and 1 Ni", 0.0], ["Al to 2 Al and 1 Ni", 0.0]], "structure_Å": "Al1 0.00 0.00 2.26; C2 -0.23 1.70 3.23; H3 -0.28 1.49 4.32; H4 -1.15 2.25 2.96; H5 0.62 2.38 3.05; C6 -1.97 -3.34 3.69; H7 -2.72 -2.82 4.31; H8 -1.65 -4.27 4.18; H9 -2.46 -3.59 2.74; C10 -0.83 -2.42 3.39; O11 -1.15 -1.21 3.07; C12 0.50 -2.88 3.44; H13 0.67 -3.92 3.73; C14 1.62 -2.05 3.28; C15 3.00 -2.57 3.51; H16 3.59 -1.84 4.07; H17 3.48 -2.69 2.52; H18 3.00 -3.55 4.02; O19 1.54 -0.81 2.91; Al(s) -1.07 1.85 -0.03; Ni(s) -0.19 -0.46 -0.12"}, "run_times": ["a search for a fragment's poses with the learned potential PET-MAD (83 atoms): 337 s on 16 vCPUs (AMD EPYC).", "relaxations with a learned potential, and not DFT (83 atoms): 23 s on one shared H100.", "rev-vdW-DF2 relaxation of a slab, 6 runs (64 to 83 atoms): 23 to 166 s each on 16 vCPUs (AMD EPYC).", "rev-vdW-DF2 single point on a slab, with a search for lower electronic states, 4 runs (64 to 83 atoms): 12 to 202 s each on 16 vCPUs (AMD EPYC).", "r²SCAN+rVV10 single point on a slab, with a search for lower electronic states, 2 runs (64 to 83 atoms): 68 to 228 s each on 16 vCPUs (AMD EPYC, Intel Xeon).", "optB88-vdW single point on a slab, with a search for lower electronic states, 2 runs (64 to 83 atoms): 25 to 33 s each on 16 vCPUs (AMD EPYC).", "RPBE single point on a slab, with a search for lower electronic states, 2 runs (64 to 83 atoms): 17 to 33 s each on 16 vCPUs (AMD EPYC).", "rev-vdW-DF2 force constants of an adsorbate by finite differences in the DFT code, 4 runs (83 atoms): 240 to 276 s each on 16 vCPUs (AMD EPYC)."]}